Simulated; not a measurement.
{"formula": "NbTe5", "space_group": "Cmcm", "property": "band gap", "method": {"name": "HSE06, without phonons or spin–orbit coupling", "program": "dft", "known_error": "In our tests HSE06 left no gap in two magnets that are measured to have one of about 1 eV or more."}, "notes": ["The calculation keeps the crystal's symmetry, so it could miss a gap that needs orbitals or charges to order, or atoms to pair.", "Spin–orbit coupling, which is left out, can open a gap in a partly filled 4d or 5d shell.", "An atomic sphere holds only a third to three quarters of a 4d or 5d ion's spin."], "caution": "The crystal's structure or ground state is in some doubt; see the notes after the results.", "values": {"band_gap_eV": 0.0, "sizes_of_the_largest_moments_within_atomic_spheres_μB": {"Nb": 0.58}}, "structure": {"cell": {"a": 3.86, "b": 14.528, "c": 13.798}, "sites": [["Nb", "4c", 0, 0.1969, 0.25], ["Te", "4c", 0, 0.8435, 0.25], ["Te", "8f", 0, 0.2949, 0.0678], ["Te", "8f", 0, 0.421, 0.6522]], "relaxed_in": "r²SCAN+rVV10", "starting_structure": "a calculated one from the Open Quantum Materials Database"}, "ground_state": {"method": "r²SCAN+rVV10", "program": "dft", "energy_above_hull_meV_per_atom": 62, "band_gap_eV": 0.0, "band_gap_with_spin_orbit_eV": 0.0, "magnetic_order": "antiferromagnetic"}, "notes_on_the_results": {"notes": ["The remaining notes are on the crystal's structure and ground state.", "Only some starts reach its moments, and DFT often gives such a metal moments that the real one lacks, so this one's may not be real."]}, "run_times": {"this_property": ["HSE06 single point with band energies, 2 runs (24 atoms, 12 k-points, bands at 13 k-points, spin-polarised): 25 to 30 min each on 32 vCPUs (AMD EPYC).", "PBEsol+U single point, 2 runs (24 atoms, 4 k-points, spin-polarised): 13 to 15 s each on 4 vCPUs (AMD EPYC).", "PBEsol+U search for the lowest filling of the orbitals (24 atoms, 4 k-points, spin-polarised, light settings): 2.4 min on 4 vCPUs (AMD EPYC).", "Together these used 30 vCPU-hours."]}}